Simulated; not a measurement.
{"formula": "C2H5CdN3O5S", "space_group": "P-1", "property": "spin–orbit splittings at the band edges", "method": {"name": "r²SCAN with spin–orbit coupling", "program": "dft", "known_error": "In our tests on 11 semiconductors with no atom heavier than tellurium, r²SCAN's split-off energies were typically 5% under the measured ones (in Carrier and Wei, arXiv:cond-mat/0403409), while its gaps are usually too narrow, and its spin splittings have had only one test against measurement (Sakano et al., arXiv:1205.3005)."}, "notes": ["The bands, and so the gap, were made self-consistent with spin–orbit coupling, with no atom moved.", "The crystal has an inversion, which with time reversal keeps every level twofold, so no band's spins are split.", "Coordinates of k are in the reciprocal axes of the conventional cell.", "The remaining notes are on the crystal's structure and ground state.", "The gap in r²SCAN+rVV10 is typically 20 to 30% too narrow, by our tests."], "values": {"r²SCAN_gap_without_the_coupling_eV": 5.13, "r²SCAN_gap_with_the_coupling_eV": 5.13, "valence_top_at": "zone-boundary point k = (0, 0.5, 0.5)", "conduction_bottom_at": "zone-boundary point k = (0.5, −0.5, 0)", "valence_spin_splitting_meV": 0, "valence_spin_splitting_coefficient_α_eV_Å": 0, "conduction_spin_splitting_meV": 0, "conduction_spin_splitting_coefficient_α_eV_Å": 0}, "structure": {"cell": {"a": 5.517, "b": 7.774, "c": 9.347, "alpha": 77.82, "beta": 72.68, "gamma": 86.57}, "sites": [["Cd", "1a", 0, 0, 0], ["Cd", "1h", 0.5, 0.5, 0.5], ["C", "2i", 0.0034, 0.5663, 0.7706], ["C", "2i", 0.2958, 0.7301, 0.773], ["O", "2i", 0.2233, 0.2657, 0.5339], ["O", "2i", 0.2565, 0.9476, 0.1593], ["O", "2i", 0.2935, 0.6954, 0.3517], ["O", "2i", 0.3324, 0.137, 0.8034], ["O", "2i", 0.4615, 0.6811, 0.0841], ["N", "2i", 0.0889, 0.3419, 0.1208], ["N", "2i", 0.0951, 0.7629, 0.8824], ["N", "2i", 0.2468, 0.6084, 0.7011], ["H", "2i", 0.0379, 0.2763, 0.5642], ["H", "2i", 0.1065, 0.5262, 0.2558], ["H", "2i", 0.2704, 0.3395, 0.044], ["H", "2i", 0.2574, 0.1924, 0.6247], ["H", "2i", 0.4762, 0.7953, 0.7444], ["S", "2i", 0.4203, 0.7976, 0.1941]], "relaxed_in": "r²SCAN+rVV10", "starting_structure": "a measured one from the Crystallography Open Database"}, "ground_state": {"method": "r²SCAN+rVV10", "program": "dft", "energy_above_hull_meV_per_atom": 146, "magnetic_order": "none"}, "notes_on_the_results": {"notes": ["Without the coupling, neither edge is a threefold level that lies clear of the other bands, so no split-off energy is given."]}, "run_times": {"this_property": ["r²SCAN single point, 2 runs (34 atoms): 8 s (32 k-points) and 15 s (112 k-points) on 16 vCPUs (AMD EPYC).", "r²SCAN single point with band energies, 3 runs (34 atoms, 32 k-points): from 11 s (bands at 15 k-points) to 20 s (bands at 131 k-points) on 16 vCPUs (AMD EPYC), summing to 43 s.", "r²SCAN+SOC single point with band energies (34 atoms, 32 k-points, with a search for the band edges over many further k-points): 29 s on 16 vCPUs (AMD EPYC).", "Together these used 25 vCPU-minutes."]}}